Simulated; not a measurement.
{"series": "Knocking Mo, kicked with any ligands of its own, off a monolayer of MoS₂, along the normal, after a modification (S replaced by 2 O)", "what_changes": "the coverage, and with it the site", "about": "These values are gathered from the members' own records, and the series may have further members that aren't given here. A pair of members is compared in the methods that have both. The methods disagree on it if two put it in opposite orders, each by more than any stated margin, and it's otherwise too close to tell if one is within that margin. Signs are counted likewise. A percentage is null where the mean size is within the margin. Agreement between methods doesn't show that they're right.", "quantities": [{"quantity": "the least kick that takes it off, in eV", "methods_and_checks": [{"for": ["none: Mo from atom 29, with 6 bonds to S"], "about": "Molecular dynamics in r²SCAN in VASP, on few k-points, with each threshold found to within 3%. Where surfaces are compared, each has one site, chosen for its few bonds to the host, and beside a foreign atom if any is. It needn't be the easiest site. A group's atoms all get the same velocity, and the threshold for a recoil of just one of them could be quite different. A sample was searched again in other functionals. Three thresholds in r²SCAN were checked against electron-beam damage. A threshold's largest part is the energy to free an atom, which was checked by 24 elements' cohesive energies, without zero-point or spin–orbit terms. In r²SCAN those are a mean of 0.36 eV (6%) off, and the differences between elements 0.51 eV (25%), of which 94% have the right sign. Those differences miss the mark of 20% that was set beforehand. The three thresholds meet theirs, which counts as a pass for a compound's bare sheet, though only one of them is such a sheet."}, {"for": ["4 in the cell, or 2.9 per nm²: MoO from atom 42, with 4 bonds to O and S", "8 in the cell, or 5.7 per nm²: Mo from atom 17, with 6 bonds to O and S", "12 in the cell, or 8.6 per nm²: Mo from atom 25, with 7 bonds to O and S", "16 in the cell, or 11.5 per nm²: MoO from atom 16, with 5 bonds to O"], "about": "Molecular dynamics in r²SCAN in VASP, on few k-points, with each threshold found to within 3%. Where surfaces are compared, each has one site, chosen for its few bonds to the host, and beside a foreign atom if any is. It needn't be the easiest site. A group's atoms all get the same velocity, and the threshold for a recoil of just one of them could be quite different. A sample was searched again in other functionals. Three thresholds in r²SCAN were checked against electron-beam damage. A threshold's largest part is the energy to free an atom, which was checked by 24 elements' cohesive energies, without zero-point or spin–orbit terms. In r²SCAN those are a mean of 0.36 eV (6%) off, and the differences between elements 0.51 eV (25%), of which 94% have the right sign. The three thresholds meet the marks that were set beforehand, and those differences miss theirs, of 20%. Neither check has a surface of this sort, so it's unchecked."}], "members": [{"member": "none: Mo from atom 29, with 6 bonds to S", "note": "It probably has to squeeze past another atom.", "r²SCAN": 20.4}, {"member": "4 in the cell, or 2.9 per nm²: MoO from atom 42, with 4 bonds to O and S", "note": "MoO₃S leaves. Its own record lists doubts.", "r²SCAN": 8.96}, {"member": "8 in the cell, or 5.7 per nm²: Mo from atom 17, with 6 bonds to O and S", "note": "It probably has to squeeze past another atom.", "r²SCAN": 16.0}, {"member": "12 in the cell, or 8.6 per nm²: Mo from atom 25, with 7 bonds to O and S", "note": "MoO₃ leaves.", "r²SCAN": 14.6}, {"member": "16 in the cell, or 11.5 per nm²: MoO from atom 16, with 5 bonds to O", "note": "MoO₂ leaves. Its own record lists doubts.", "r²SCAN": 22.9}]}, {"quantity": "the frozen removal energy, in eV", "methods_and_checks": ["In VASP, on few k-points. The energy to take the kicked atoms far away with every atom frozen, theirs and the slab's, as single points on the r²SCAN structure. The slab and the free atoms are each neutral, and each the lowest that a few starting spins led to. The other methods start from r²SCAN's electronic states, and only rVV10 has long-range dispersion. Nothing relaxes, so it's more than a desorption energy. It can't be measured."], "members": [{"member": "none: Mo from atom 29, with 6 bonds to S", "r²SCAN": 13.7, "r²SCAN+rVV10": 14.03, "PBEsol": 15.32, "RPBE": 13.22, "HSE06": 13.87}, {"member": "4 in the cell, or 2.9 per nm²: MoO from atom 42, with 4 bonds to O and S", "note": "Its own record lists doubts.", "r²SCAN": 9.83, "r²SCAN+rVV10": 10.15, "PBEsol": 10.26, "RPBE": 8.43, "HSE06": 9.88}, {"member": "8 in the cell, or 5.7 per nm²: Mo from atom 17, with 6 bonds to O and S", "r²SCAN": 13.15, "r²SCAN+rVV10": 13.5, "PBEsol": 14.55, "RPBE": 12.28, "HSE06": 13.28}, {"member": "12 in the cell, or 8.6 per nm²: Mo from atom 25, with 7 bonds to O and S", "r²SCAN": 15.19, "r²SCAN+rVV10": 15.51, "PBEsol": 16.43, "RPBE": 13.98, "HSE06": 15.27}, {"member": "16 in the cell, or 11.5 per nm²: MoO from atom 16, with 5 bonds to O", "note": "Its own record lists doubts.", "r²SCAN": 15.71, "r²SCAN+rVV10": 16.05, "PBEsol": 16.18, "RPBE": 14.0, "HSE06": 15.25}], "agreement": {"margin": 0.1, "all methods": {"on_each_member's_sign": {"agree": 5, "disagree": 0}, "on_each_pair's_order": {"agree": 9, "disagree": 1}}, "r²SCAN+rVV10 against r²SCAN": {"on_each_member's_sign": {"agree": 5, "disagree": 0}, "on_each_pair's_order": {"agree": 10, "disagree": 0}, "mean_difference": 0.332, "mean_absolute_difference_as_percent_of_the_mean_size": 2.5, "mean_absolute_difference_in_changes_between_members_as_percent_of_their_mean_size": 0.6}, "PBEsol against r²SCAN": {"on_each_member's_sign": {"agree": 5, "disagree": 0}, "on_each_pair's_order": {"agree": 9, "disagree": 1}, "mean_difference": 1.03, "mean_absolute_difference_as_percent_of_the_mean_size": 7.6, "mean_absolute_difference_in_changes_between_members_as_percent_of_their_mean_size": 24.0}, "RPBE against r²SCAN": {"on_each_member's_sign": {"agree": 5, "disagree": 0}, "on_each_pair's_order": {"agree": 9, "disagree": 0, "too_close_to_tell": 1}, "mean_difference": -1.13, "mean_absolute_difference_as_percent_of_the_mean_size": 8.4, "mean_absolute_difference_in_changes_between_members_as_percent_of_their_mean_size": 21.7}, "HSE06 against r²SCAN": {"on_each_member's_sign": {"agree": 5, "disagree": 0}, "on_each_pair's_order": {"agree": 9, "disagree": 0, "too_close_to_tell": 1}, "mean_difference": -0.006, "mean_absolute_difference_as_percent_of_the_mean_size": 1.3, "mean_absolute_difference_in_changes_between_members_as_percent_of_their_mean_size": 9.7}}}]}